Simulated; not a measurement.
{"formula": "Hg2SnSiP4", "space_group": "I-4", "property": "lattice thermal conductivity", "of": {"temperature_K": 600}, "method": {"name": "the phonons' Boltzmann equation with three-phonon, four-phonon and isotope scattering, and wave-like tunnelling between branches, on forces from r²SCAN", "program": "The DFT code, phono3py 4.13 and FourPhonon 1.3, with our own scripts for the force constants", "known_error": "In our test of r²SCAN near 300 K on 44 crystals that are bonded in three dimensions, it lay typically 13% above single crystals' measured values and 50% above polycrystals', and one in ten was off by a factor of 2."}, "notes": ["Sn and Si are ordered here on sites with like surroundings, over which a real sample may mix them at random. The conductivity is the ordered model's. Scattering by disorder is left out, so the disordered alloy's may be several times lower, above all where it mixes unlike masses.", "The conductivity is a mean over directions, for the perfect lattice as it is at 0 K, whether or not that survives to this temperature.", "The force constants were fitted to the forces in 178 randomly displaced supercells, with Born charges found by perturbation theory with r²SCAN.", "The strongest bonds set the cubic forces' share, which says little of a loosely held atom.", "The carriers' medians are weighted by the heat that each mode carries, and that of the free path needn't be the product of the other two. These medians follow whichever modes still carry the heat, so more scattering can raise them.", "Branches are counted from the lowest at each wavevector.", "The phonons' mesh has 1,210 wavevectors, and a listed mode's share of the heat is that of all its equivalent wavevectors together. The modes nearest Γ also stand for the longer waves that the mesh misses, so their shares, and those of the lowest frequencies, depend on the mesh. The four-phonon rates are sampled at random, so the lifetime and share of a mode that is scattered mostly that way can be far off.", "Tunnelling between branches is in the conductivity, and is left out of the shares of the heat and of the medians.", "The grains' walls are taken to scatter every phonon. The values by axis within one grain have the bulk crystal's tunnelling.", "An element's sites are numbered in the order in which the structure lists them.", "Wavevectors q are in the reciprocal axes of the conventional cell.", "The values leave out spin–orbit coupling."], "caution": "Some of these results are doubtful; see the notes after them.", "structure": {"cell": {"a": 5.782, "c": 11.119}, "sites": [["Hg", "2a", 0, 0, 0], ["Hg", "2c", 0, 0.5, 0.25], ["Sn", "2b", 0, 0, 0.5], ["Si", "2d", 0, 0.5, 0.75], ["P", "8g", 0.225, 0.2711, 0.6338]], "relaxed_in": "r²SCAN", "starting_structure": "a calculated one from the Open Quantum Materials Database"}, "values": {"conductivity_W_per_m_K": 0.87, "conductivity_by_axis_W_per_m_K": {"a": 0.9, "b": 0.9, "c": 0.82}, "isotopically_pure_conductivity_W_per_m_K": 0.87, "conductivity_in_100_nm_grains_W_per_m_K": 0.62, "conductivity_by_axis_within_one_100_nm_grain_W_per_m_K": {"a": 0.65, "b": 0.65, "c": 0.55}, "frequency_below_which_heat_is_carried_in_100_nm_grains_cm-1": {"50%": 33, "90%": 115}, "percent_of_heat_by_the_lowest_three_branches_in_100_nm_grains": 56, "lattice_thermal_diffusivity_mm2_per_s": 0.5, "isochoric_heat_capacity_MJ_per_m3_K": 1.73, "heat_carriers": {"median_free_path_nm": 36, "median_speed_km_per_s": 1.8, "median_lifetime_ps": 16, "percent_of_heat_capacity_that_carries_half_the_heat": 0.23}, "frequency_below_which_heat_is_carried_cm-1": {"50%": 25, "90%": 108}, "percent_of_heat_by_frequency_cm-1": {"0 to 20": 25, "20 to 40": 44, "40 to 60": 12, "60 to 80": 3, "80 to 100": 3, "100 to 120": 6, "120 to 140": 0, "140 to 160": 0, "160 to 180": 0, "180 to 200": 2, "over 200": 5}, "percent_of_heat_by_branch": {"1": 24, "2": 25, "3": 21, "4": 3, "5": 6, "6": 4, "7 to 24": 17}, "modes_that_carry_the_most_heat": [{"branch": 3, "at": "q = (1/11, 0, 0)", "equivalent_wavevectors": 4, "frequency_cm-1": 22, "speed_km_per_s": 4.0, "lifetime_ps": 32, "percent_of_heat": 8.7}, {"branch": 2, "at": "q = (1/11, 0, 0)", "equivalent_wavevectors": 4, "frequency_cm-1": 15, "speed_km_per_s": 2.6, "lifetime_ps": 68, "percent_of_heat": 7.3}, {"branch": 1, "at": "q = (1/11, 0, 1/5)", "equivalent_wavevectors": 8, "frequency_cm-1": 15, "speed_km_per_s": 1.7, "lifetime_ps": 50, "percent_of_heat": 4.6}, {"branch": 3, "at": "q = (1/11, 0, 1/5)", "equivalent_wavevectors": 8, "frequency_cm-1": 33, "speed_km_per_s": 3.0, "lifetime_ps": 16, "percent_of_heat": 4.6}, {"branch": 3, "at": "q = (0, 0, 1/5)", "equivalent_wavevectors": 2, "frequency_cm-1": 24, "speed_km_per_s": 3.5, "lifetime_ps": 34, "percent_of_heat": 4.1}, {"branch": 1, "at": "q = (1/11, 1/11, 0)", "equivalent_wavevectors": 4, "frequency_cm-1": 15, "speed_km_per_s": 1.9, "lifetime_ps": 59, "percent_of_heat": 3.0}, {"branch": 2, "at": "q = (1/11, 1/11, 1/5)", "equivalent_wavevectors": 8, "frequency_cm-1": 20, "speed_km_per_s": 1.8, "lifetime_ps": 33, "percent_of_heat": 3.0}, {"branch": 2, "at": "q = (1/11, 0, 1/5)", "equivalent_wavevectors": 8, "frequency_cm-1": 22, "speed_km_per_s": 2.3, "lifetime_ps": 17, "percent_of_heat": 2.9}], "heat_capacity_weighted_anharmonic_linewidth_percent_of_frequency": 3.5, "that_linewidth_without_four_phonon_scattering_percent": 2.2, "cubic_forces_at_classical_thermal_displacements_percent_of_harmonic": 26, "four_phonon_percent_of_heat_carrying_phonons_scattering": 36, "tunnelling_percent_of_conductivity": 11}, "ground_state": {"method": "r²SCAN", "program": "dft", "energy_above_hull_meV_per_atom": 16, "magnetic_order": "none"}, "notes_on_the_results": {"notes": ["The conductivity would be 75% higher without four-phonon scattering, and unchanged in the relaxation-time approximation. The rise without four-phonon scattering is more than those collisions' share suggests, partly since it rests on modes with little other scattering, which are sampled coarsely.", "Our own correction for the longest sound waves, which phono3py's mesh samples poorly, gives 17% of the conductivity.", "Tunnelling isn't calculated again for the mean values without four-phonon scattering, with one isotope of each element and in grains, but is held at 0.10 W/(m K).", "By the fitted force constants, the lowest optical mode at Γ is 39 cm⁻¹, moving the atoms mostly perpendicular to c, with 88% of its kinetic energy on Hg (48% on Hg2 and 40% on Hg1); and the lowest mode of the waves that double the cell, at the zone-boundary point q = (0, 0, 1), is 32 cm⁻¹, moving the atoms mostly perpendicular to c, with 93% of its kinetic energy on Hg (48% on Hg2 and 46% on Hg1). Under 40 cm⁻¹ the fit can be off by tens of cm⁻¹, and can hide a weak instability.", "A separate calculation of its harmonic spectrum, by frozen waves, found no imaginary mode at its own wavevectors.", "The remaining notes are on the crystal's structure and ground state.", "Without spin–orbit coupling, a narrow gap in r²SCAN of a compound of Sb, Te, Hg or Tl can be too wide as well as too narrow."]}, "run_times": {"this_property": ["Drawing of randomly displaced supercells: 2 s on 4 vCPUs (AMD EPYC).", "r²SCAN single point, 100 runs: from 8 s (40 atoms, 9 k-points) to 18 s (40 atoms, 2×2×2 k-mesh) on 16 vCPUs (AMD EPYC), summing to 20 min.", "r²SCAN single point, 82 runs: from 12 s (24 atoms, 9 k-points) to 25 s (40 atoms, 6 k-points) on 4 vCPUs (AMD EPYC), summing to 25 min.", "r²SCAN DFPT permittivity and Born charges with their ground state (8 atoms, 200 k-points, further k-points of its own for the field's response): 11 min on 4 vCPUs (AMD EPYC 7R43).", "phono3py and FourPhonon, phonon Boltzmann transport with three-phonon scattering and randomly sampled four-phonon processes, after a fit of force constants to given forces (8 atoms, 1,210 three-phonon q-points): 3.8 min on 16 vCPUs (AMD EPYC).", "Together these used 8.7 vCPU-hours."]}}